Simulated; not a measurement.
{"formula": "Sc4Nb2Sn3C3", "space_group": "C2/c", "property": "relaxed structure and formation energy", "method": {"name": "r²SCAN", "program": "dft", "known_error": "On alloys and other crystals with few anions or none in our tests, it missed measured formation enthalpies by 0.05 eV per atom and volumes by 1.5% on average. Its competing phases and elements may have used any of our builds. Put on one zero, their energies agreed within 0.13 meV per atom in nine of ten, but about one magnetic run in fifty ended in another state."}, "notes": ["A learned potential took the relaxation's first steps, and DFT finished it. No distortion of lower symmetry was looked for, except any that an order of spins or orbitals brings, so the crystal may be unstable against one.", "The values with spin–orbit coupling rest on a further run, with no atom moved. All the others leave it out.", "The hull is built from a list of measured and predicted phases of these elements, in the same method. Most of those were relaxed by a learned potential and then loosely by DFT, which in a few left the potential's cell as it was.", "In our tests the cohesive energies of 22 transition metals missed by 0.4 eV per atom on average, and a compound carries its elements' errors in proportion.", "The states at the Fermi level are averaged over about 0.1 eV.", "A label such as Sc1 counts that element's sites, in the structure's order.", "Our list of phases has no other structure of this formula, so none was compared.", "r²SCAN puts grey tin, the reference for Sn, about 0.1 eV per atom too far below white tin, the metal (against the real difference in Mehl et al., arXiv:2010.07168). So a metal's formation energy can be about 0.1 eV too high for each Sn atom, as our fit to measured intermetallics also finds, with a wide scatter. That changes its energy above the hull only where elemental Sn is a competing phase."], "values": {"formation_energy_eV_per_atom": -0.752, "energy_above_hull_meV_per_atom": 0, "cohesive_energy_eV_per_atom": 5.88, "band_gap_eV": 0.0, "states_at_fermi_level_per_eV_per_atom": 0.37, "unenhanced_sommerfeld_coefficient_mJ_per_K2_per_mol_of_atoms": 0.88, "density_g_per_cm3": 6.12, "volume_Å3_per_atom": 17.15, "magnetic_order": "none", "formation_energy_with_spin_orbit_eV_per_atom": -0.752, "band_gap_with_spin_orbit_eV": 0.0, "states_at_fermi_level_with_spin_orbit_per_eV_per_atom": 0.37, "dimensions_of_bonding": 3, "is_polar": false, "nearest_neighbours_Å": {"Nb–C": 2.16, "Sc–C": 2.3, "Sc–Sn": 3.06}, "neighbours": {"Sc1 and Sc2": "3 C at 2.30 Å, 4 Nb at 3.03 to 3.40 Å, 3 Sn at 3.06 to 3.09 Å and 5 Sc at 3.09 to 3.40 Å", "Nb": "3 C (1 at 2.16 and 2 at 2.17 Å), 1 Nb at 2.96 Å, 8 Sc at 3.03 to 3.40 Å and 3 Sn (1 at 3.07, 1 at 3.08 and 1 at 3.10 Å)", "Sn1 and Sn2": "4 Sc at 3.06 to 3.09 Å, 2 Nb at 3.07 to 3.10 Å and 6 Sn at 3.12 to 3.43 Å [anticuboctahedron]", "C1": "2 Nb at 2.17 Å and 4 Sc at 2.30 Å [CNb₂Sc₄ octahedron, angles 85 to 95°]", "C2": "2 Nb at 2.16 and 2.17 Å and 4 Sc at 2.30 Å [CNb₂Sc₄ octahedron, angles 84 to 99°]"}, "lowest_mixture_of_other_formulas": [{"formula": "Sc4Sn2C", "space_group": "I4/mmm", "share_of_atoms": 0.403, "formation_energy_eV_per_atom": -0.855, "structure_is_from": "Alexandria"}, {"formula": "ScNb3C4", "space_group": "Cmmm", "share_of_atoms": 0.286, "formation_energy_eV_per_atom": -0.731, "structure_is_from": "Alexandria"}, {"formula": "ScSn2", "space_group": "I4_1/amd", "share_of_atoms": 0.202, "formation_energy_eV_per_atom": -0.473, "structure_is_from": "the Materials Project"}, {"formula": "Nb6C5", "space_group": "C2/m", "share_of_atoms": 0.109, "formation_energy_eV_per_atom": -0.699, "structure_is_from": "the Materials Project"}], "energy_above_that_mixture_meV_per_atom": -26}, "structure": {"cell": {"a": 9.946, "b": 5.759, "c": 14.757, "beta": 103.16}, "sites": [["Sc", "8f", 0.1122, 0.0754, 0.0856], ["Sc", "8f", 0.2174, 0.0877, 0.4143], ["Nb", "8f", 0.0608, 0.4135, 0.9239], ["Sn", "4e", 0, 0.8966, 0.25], ["Sn", "8f", 0.1567, 0.4268, 0.2484], ["C", "4c", 0.25, 0.25, 0], ["C", "8f", 0.0792, 0.262, 0.4999]], "relaxed_in": "r²SCAN", "before_relaxation": {"source": "a calculated one from the Open Quantum Materials Database", "space_group": "C2/c", "cell": {"a": 9.957, "b": 5.766, "c": 14.838, "beta": 103.1}, "sites": [["Sc", "8f", 0.1121, 0.076, 0.0852], ["Sc", "8f", 0.2178, 0.0872, 0.4147], ["Nb", "8f", 0.0606, 0.4137, 0.9236], ["Sn", "4e", 0, 0.8985, 0.25], ["Sn", "8f", 0.1581, 0.424, 0.2485], ["C", "4c", 0.25, 0.25, 0], ["C", "8f", 0.0796, 0.2608, 0.5]]}}, "notes_on_the_results": {"notes": ["Through its 3 C, each Sc shares edges with 2 Sc and 1 Nb, and corners with 5 Sc (Sc–C–Sc 91 to 180°) and 4 Nb. Through its 3 C, Nb shares edges with 2 Sc and 1 Nb, and corners with 8 Sc and 1 Nb (Nb–C–Nb 180°). That count leaves out Sn.", "The formation energy is relative to hcp Sc (ferromagnetic in r²SCAN, unlike the real metal; the moments lower that metal by about 40 meV per Sc atom), bcc Nb, grey Sn and graphite.", "The relaxed crystal is itself among the listed phases, one from OQMD.", "No lower state came from starting with parallel or opposed spins."]}, "run_times": {"relaxation_and_ground_state": ["The learned potential PET-MAD, first guess at the structure, which DFT may not use (24 atoms): 13 s on 4 vCPUs (AMD EPYC).", "r²SCAN single point (24 atoms, 24 k-points, spin-polarised): 42 s on 4 vCPUs (AMD EPYC).", "r²SCAN single point, 11 runs: from 9 s (24 atoms, 100 k-points, light settings) to 57 s (48 atoms, 50 k-points, spin-polarised, light settings) on 16 vCPUs, summing to 4.3 min.", "r²SCAN relaxation, 2 runs (24 atoms): 40 s (243 k-points, 4 steps) and 57 s (96 k-points, 5 steps) on 16 vCPUs.", "r²SCAN single point with band energies (24 atoms, 120 k-points, bands at 164 k-points): 36 s on 16 vCPUs (AMD EPYC).", "r²SCAN single point with density of states (24 atoms, 50 k-points, 400-point k-mesh for the density of states): 24 s on 16 vCPUs (AMD EPYC).", "r²SCAN+SOC single point with density of states (24 atoms, 50 k-points, 400-point k-mesh for the density of states): 74 s on 16 vCPUs (AMD EPYC).", "Together these used 2.2 vCPU-hours."]}}